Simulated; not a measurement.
{"formula": "MgMnTi2O6", "space_group": "R3", "property": "phonon spectrum", "method": {"name": "harmonic phonons by finite displacements in r²SCAN+U", "program": "The DFT code for the forces and phonopy 4.13 for the interpolation, with our own scripts for the force constants and sums", "known_error": "In our tests of r²SCAN on magnetic insulators, mostly with a U, the highest optical frequency at Γ, without any longitudinal shift, was typically 1% from the measured one and at worst 35% (17 crystals), and the entropy, which lacks the spins' part, up to 22% too low (4)."}, "notes": ["The force constants are from frozen waves at 8 distinct wavevectors, on a superlattice that is at least 10 Å across.", "Its magnetic state has less symmetry than its space group, as has any distortion that comes with it, which can split modes, and where it makes two kinds of one named point, the softer is listed.", "The LO–TO splitting is from Born charges and ε∞ found by perturbation theory with PBEsol+U, on the crystal as relaxed in PBEsol+U, with a U of 3.9 eV on Mn, so the longitudinal modes and the highest frequency are less sure than the rest.", "The optical frequencies at Γ are without the shift of the longitudinal modes.", "The sums over the modes are given whether or not the crystal survives to each temperature, and leave out anharmonicity, thermal expansion and the spins' part.", "An instability between the calculated wavevectors could be missed, as could a weak one to a uniform strain.", "The Debye temperature is that of a Debye spectrum with the same mean frequency, and can lie far from the usual one, which rests on the sound waves.", "The dispersion's lines are in the reciprocal axes of the conventional cell, and run from Γ up to the wave that doubles the primitive cell. A point with * is interpolated, which is least sure for the lowest branches, and can make a real mode imaginary. At ζ = 0 the longitudinal modes have their shift for that direction. The moments make some equivalent directions unlike. Each line is only one of those, and its indices don't say which.", "Wavevectors q are in the reciprocal axes of the conventional cell.", "The remaining notes are on the crystal's structure and ground state.", "In our tests on oxides of divalent Mn or Ni, the gap in r²SCAN with a U was mostly too narrow, by up to 1.8 eV.", "r²SCAN+U can choose the wrong magnetic order, or give one to a crystal that really has none."], "structure": {"cell": {"a": 5.108, "c": 14.042}, "sites": [["Mg", "3a", 0, 0, 0], ["Mn", "3a", 0, 0, 0.2847], ["Ti", "3a", 0, 0, 0.4978], ["Ti", "3a", 0, 0, 0.7901], ["O", "9b", 0.0157, 0.6499, 0.067], ["O", "9b", 0.0511, 0.3511, 0.5579]], "relaxed_in": "r²SCAN+U (U = 1.7 eV on Mn and 1.4 eV on Ti)", "starting_structure": "a calculated one from the Materials Project"}, "values": {"has_imaginary_modes": false, "highest_frequency_cm-1": 757, "optical_frequencies_at_gamma_cm-1": [183, 215, 215, 244, 274, 274, 289, 289, 303, 315, 315, 344, 344, 378, 392, 428, 428, 476, 476, 481, 499, 528, 528, 617, 617, 680, 699], "highest_longitudinal_frequency_at_gamma_cm-1": 757, "frequencies_at_zone_boundary_cm-1": {"q = (0, 0, 3/2)": [122, 122, 157, 158, 173, 216, 235, 265, 265, 302, 302, 305, 333, 333, 360, 371, 371, 393, 393, 403, 482, 482, 494, 568, 568, 584, 584, 612, 690, 753], "q = (0, 1/2, 1)": [123, 145, 155, 175, 191, 216, 237, 246, 262, 278, 292, 298, 325, 334, 350, 362, 386, 387, 411, 420, 452, 462, 509, 521, 590, 606, 619, 660, 711, 725], "q = (1/2, 0, 1/2)": [125, 131, 151, 161, 171, 212, 236, 268, 276, 285, 307, 314, 322, 333, 340, 351, 370, 409, 423, 430, 441, 473, 476, 519, 556, 583, 647, 668, 709, 753]}, "dispersion_cm-1": {"(ζ, 0, 0)": {"ζ = 0": [0, 0, 0, 183, 215, 218, 244, 274, 276, 289, 303, 303, 315, 339, 344, 375, 378, 392, 428, 475, 476, 479, 481, 499, 528, 617, 617, 680, 699, 757], "ζ = 3/4*": [102, 133, 157, 174, 189, 210, 234, 252, 273, 288, 292, 310, 327, 340, 345, 355, 380, 389, 420, 431, 456, 471, 503, 544, 563, 576, 625, 645, 694, 748], "ζ = 3/2": [123, 145, 155, 175, 191, 216, 237, 246, 262, 278, 292, 298, 325, 334, 350, 362, 386, 387, 411, 420, 452, 462, 509, 521, 590, 606, 619, 660, 711, 725]}, "(ζ, ζ, 0)": {"ζ = 0": [0, 0, 0, 183, 215, 218, 244, 274, 276, 289, 303, 303, 315, 339, 344, 375, 378, 392, 428, 475, 476, 479, 481, 499, 528, 617, 617, 680, 699, 757], "ζ = 1/3*": [128, 146, 155, 165, 183, 214, 225, 249, 276, 282, 307, 323, 334, 342, 344, 360, 369, 382, 403, 423, 449, 473, 481, 506, 571, 601, 641, 675, 720, 726], "ζ = 1/2": [123, 145, 155, 175, 191, 216, 237, 246, 262, 278, 292, 298, 325, 334, 350, 362, 386, 387, 411, 420, 452, 462, 509, 521, 590, 606, 619, 660, 711, 725]}, "(0, 0, ζ)": {"ζ = 0": [0, 0, 0, 193, 215, 215, 251, 274, 274, 289, 289, 315, 315, 344, 344, 364, 380, 402, 428, 428, 476, 476, 481, 528, 528, 601, 617, 617, 689, 742], "ζ = 3/4*": [75, 75, 133, 185, 193, 198, 238, 255, 279, 297, 304, 312, 328, 341, 349, 364, 371, 401, 408, 416, 478, 483, 489, 541, 543, 604, 607, 608, 689, 748], "ζ = 3/2": [122, 122, 157, 158, 173, 216, 235, 265, 265, 302, 302, 305, 333, 333, 360, 371, 371, 393, 393, 403, 482, 482, 494, 568, 568, 584, 584, 612, 690, 753]}}, "density_of_states": {"bin_width_cm-1": 40, "percent_of_modes": [0, 1, 2, 7, 7, 6, 8, 10, 11, 8, 6, 7, 5, 2, 5, 4, 4, 3, 3]}, "mean_frequency_cm-1": 381, "mean_frequency_by_element_cm-1": {"Mg": 308, "Mn": 196, "Ti": 326, "O": 442}, "debye_temperature_of_the_mean_frequency_K": 731, "widest_gap_cm-1": 8, "branch_groups": [{"branches": 28, "range_cm-1": [0, 681], "kinetic_energy_percent": {"O": 58, "Ti": 20, "Mn": 11, "Mg": 11}}, {"branches": 2, "range_cm-1": [689, 757], "kinetic_energy_percent": {"O": 83, "Ti": 14}}], "zero_point_energy_meV_per_atom": 70.8, "vibrational_free_energy_meV_per_atom": {"50 K": 71, "100 K": 70, "200 K": 64, "298 K": 50, "600 K": -26, "1000 K": -182}, "vibrational_entropy_J_per_K_mol_atoms": {"50 K": 0.5, "100 K": 2.8, "200 K": 9.7, "298 K": 16.3, "600 K": 31.1, "1000 K": 43.2}, "isochoric_heat_capacity_J_per_K_mol_atoms": {"50 K": 1.4, "100 K": 6.0, "200 K": 14.2, "298 K": 18.7, "600 K": 23.0, "1000 K": 24.2}, "isochoric_specific_heat_at_298_K_J_per_g_K": 0.688, "mean_on_site_force_constant_N_per_m": {"Mg": 149, "Mn": 149, "Ti": 382, "O": 208}, "rms_displacement_along_one_axis_at_298_K_Å": {"Mg": 0.073, "Mn": 0.074, "Ti": 0.062, "O": 0.073}, "rms_displacement_along_one_axis_at_0_K_Å": {"Mg": 0.05, "Mn": 0.043, "Ti": 0.038, "O": 0.053}, "rms_displacement_by_axis_at_298_K_Å": {"Mg": {"c": 0.074, "perpendicular to c": 0.073}, "Mn": {"c": 0.077, "perpendicular to c": 0.073}, "Ti": {"c": 0.064, "perpendicular to c": 0.062}, "O": {"c": 0.076, "perpendicular to c": 0.071}}}, "ground_state": {"method": "r²SCAN+U", "program": "dft", "energy_above_hull_meV_per_atom": 3, "magnetic_order": "antiferromagnetic"}, "notes_on_the_results": {"notes": ["The zone's boundary is listed only where a wave doubles the cell. The softest mode there has 50% of its kinetic energy on Ti, 31% on O and 18% on Mn, and moves the atoms mostly perpendicular to c. Ti moves furthest.", "The forces are those of its calculated antiferromagnetic order at 0 K."]}, "run_times": {"this_property": ["r²SCAN+U single point, 280 runs (spin-polarised): from 11 s (20 atoms, 96 k-points) to 45 s (40 atoms, 48 k-points) on 16 vCPUs, summing to 2.0 h.", "PBEsol+U single point, 2 runs (20 atoms, spin-polarised): 23 s (48 k-points) and 3.2 min (192 k-points) on 4 vCPUs.", "PBEsol+U relaxation (20 atoms, 48 k-points, spin-polarised, 6 steps): 37 s on 4 vCPUs (Intel Xeon Platinum 8488C).", "PBEsol+U single point with band energies, 2 runs (20 atoms, 192 k-points, spin-polarised): 86 s (bands at 15 k-points) and 3.2 min (bands at 134 k-points) on 4 vCPUs (Intel Xeon).", "PBEsol+U single point with band energies (20 atoms, 192 k-points, bands at 60 k-points, spin-polarised): 21 s on 16 vCPUs (Intel Xeon 6975P-C).", "PBEsol+U DFPT permittivity and Born charges with their ground state (20 atoms, 72 k-points, further k-points of its own for the field's response, spin-polarised): 65 s on 16 vCPUs (AMD EPYC).", "phonopy, phonon spectrum and thermal properties from given force constants (10 atoms): 6 s on 4 vCPUs (AMD EPYC).", "phonopy, phonon density of states from given force constants (10 atoms): 3 s on 4 vCPUs (AMD EPYC).", "phonopy, phonon dispersion from given force constants (10 atoms): 2 s on 4 vCPUs (AMD EPYC).", "Together these used 33 vCPU-hours."]}}